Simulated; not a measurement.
{"formula": "Ti6Ru7Al16", "space_group": "Fm-3m", "property": "magnetic moments under pressure", "method": {"name": "r²SCAN, from cells of slightly less and more volume with the shape and atoms relaxed, at 0 K", "program": "dft", "known_error": "In our tests of r²SCAN on three strongly magnetic metals, the net moment's fall with pressure was within 12% of the measured one in two of them, but three times too small in YFe₂, and in 29 crystals whose d ln m/d ln V was 1 or more, another meta-GGA found no magnetic order in half, and typically differed by a factor of two in the rest."}, "notes": ["The remaining notes are on the crystal's structure and ground state.", "r²SCAN can give a metal moments that are too large, or that the real one lacks, and can choose the wrong order."], "caution": "The crystal's structure or ground state is in some doubt; see the notes after the results.", "values": {"log_moment_slope_with_log_volume": 1.03, "hydrostatic_bulk_modulus_GPa": 152}, "structure": {"cell": {"a": 12.073}, "sites": [["Ti", "24e", 0.2905, 0, 0], ["Ru", "4a", 0, 0, 0], ["Ru", "24d", 0, 0.25, 0.25], ["Al", "32f", 0.12, 0.12, 0.12], ["Al", "32f", 0.3414, 0.3414, 0.3414]], "relaxed_in": "r²SCAN", "starting_structure": "a calculated one from the Materials Project"}, "ground_state": {"method": "r²SCAN", "program": "dft", "energy_above_hull_meV_per_atom": 97, "magnetic_order": "antiferromagnetic", "kind_of_order_is_decided_in_this_method": false}, "notes_on_the_results": {"notes": ["With 2% less and more volume (steps of 0.02 in ln V), and the shape and atoms relaxed, in the same magnetic order, the pressure changes by +3.17 and −2.91 GPa, which is a bulk modulus of 152 GPa.", "The integral of the spin density's size, which is 0.19 μB per atom, changes by −1.92% when squeezed and by +2.20% when stretched, so d ln m/d ln V is 1.03.", "The remaining notes are on the crystal's structure and ground state.", "The magnetic order is undecided, since the lowest states are too close to rank with confidence.", "In its magnetic order, a distortion strains the crystal by up to 0.2% and shifts atoms by up to 0.01 Å, which is averaged out in the structure that is given."]}, "run_times": {"this_property": ["r²SCAN relaxation in a fixed cell, 5 runs (58 atoms, 96 k-points, spin-polarised): from 1.9 min (2 steps) to 3.3 min (3 steps) on 16 vCPUs, summing to 13 min."]}}